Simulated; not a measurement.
{"formula": "Pt6Al2B", "space_group": "Fm-3m", "property": "relaxed structure and formation energy", "method": {"name": "r²SCAN", "program": "our DFT code", "known_error": "On alloys and other crystals with few anions or none in our tests, it missed measured formation enthalpies by 0.05 eV per atom and volumes by 1.5% on average. Its competing phases and elements may have used any of our builds. Put on one zero, their energies agreed within 0.13 meV per atom in nine of ten, but about one magnetic run in fifty ended in another state."}, "notes": ["A learned potential took the relaxation's first steps, and DFT finished it. No distortion of lower symmetry was looked for, except any that an order of spins or orbitals brings, so the crystal may be unstable against one.", "The values with spin–orbit coupling rest on a further run, with no atom moved. All the others leave it out. In our tests on six compounds, our DFT code and VASP differed by 0.01 eV per atom on average in the coupling's effect on the formation energy.", "The hull is built from a list of measured and predicted phases of these elements, in the same method. Most of those were relaxed by a learned potential and then loosely by DFT, which in a few left the potential's cell as it was.", "In our tests the cohesive energies of 22 transition metals missed by 0.4 eV per atom on average, and a compound carries its elements' errors in proportion.", "The states at the Fermi level are averaged over about 0.1 eV.", "The formation energy is relative to fcc Pt, fcc Al and α-rhombohedral B.", "Our list of phases has no other structure of this formula, so none was compared."], "caution": "Some of these results are doubtful; see the notes after them.", "structure": {"cell": {"a": 8.032}, "sites": [["Pt", "24e", 0.2563, 0, 0], ["Al", "8c", 0.25, 0.25, 0.25], ["B", "4a", 0, 0, 0]], "relaxed_in": "r²SCAN", "before_relaxation": {"source": "a calculated one from the Alexandria database", "space_group": "Fm-3m", "cell": {"a": 8.103}, "sites": [["Pt", "24e", 0.2564, 0, 0], ["Al", "8c", 0.25, 0.25, 0.25], ["B", "4a", 0, 0, 0]]}}, "values": {"formation_energy_eV_per_atom": -0.59, "energy_above_hull_meV_per_atom": 109, "cohesive_energy_eV_per_atom": 5.86, "band_gap_eV": 0.0, "states_at_fermi_level_per_eV_per_atom": 0.46, "unenhanced_sommerfeld_coefficient_mJ_per_K2_per_mol_of_atoms": 1.07, "density_g_per_cm3": 15.84, "volume_Å3_per_atom": 14.39, "magnetic_order": "none", "formation_energy_with_spin_orbit_eV_per_atom": -0.554, "band_gap_with_spin_orbit_eV": 0.0, "states_at_fermi_level_with_spin_orbit_per_eV_per_atom": 0.38, "dimensions_of_bonding": 3, "is_polar": false, "nearest_neighbours_Å": {"Pt–B": 2.06, "Pt–Al": 2.84}, "neighbours": {"Pt": "1 B at 2.06 Å, 8 Pt (4 at 2.77 and 4 at 2.91 Å) and 4 Al at 2.84 Å", "Al": "12 Pt at 2.84 Å [cuboctahedron]", "B": "6 Pt at 2.06 Å [BPt₆ octahedron]"}, "lowest_mixture_of_other_formulas": [{"formula": "Pt2Al", "space_group": "Pmma", "share_of_atoms": 0.667, "formation_energy_eV_per_atom": -0.906, "structure_is_from": "the Materials Project"}, {"formula": "Pt2B", "space_group": "Pnnm", "share_of_atoms": 0.333, "formation_energy_eV_per_atom": -0.285, "structure_is_by_analogy": true}], "energy_above_that_mixture_meV_per_atom": 109}, "notes_on_the_results": {"notes": ["In a separate calculation of its elastic constants at 0 K, a strain lowered the structure's energy, so it came out mechanically unstable. These values are for it undistorted.", "No lower state came from starting with parallel spins."]}, "run_times": {"relaxation_and_ground_state": ["The learned potential PET-MAD, first guess at the structure, which DFT may not use (9 atoms): 13 s on 4 vCPUs (AMD EPYC).", "Our DFT code, r²SCAN single point, 5 runs (9 atoms): from 6 s (6×6×6 k-mesh, light settings) to 10 s (9×9×9 k-mesh) on 4 vCPUs (Intel Xeon), summing to 41 s.", "Our DFT code, r²SCAN relaxation (9 atoms, 7×7×7 k-mesh, 5 steps): 10 s on 4 vCPUs (Intel Xeon).", "Our DFT code, r²SCAN single point with band energies (9 atoms, 7×7×7 k-mesh, bands at 72 k-points): 13 s on 4 vCPUs (Intel Xeon).", "Our DFT code, r²SCAN single point with density of states (9 atoms, 5×5×5 k-mesh, 10×10×10 k-mesh for the density of states): 8 s on 4 vCPUs (Intel Xeon).", "Our DFT code, r²SCAN+SOC single point with density of states (9 atoms, 5×5×5 k-mesh, 10×10×10 k-mesh for the density of states): 7 s on 16 vCPUs (AMD EPYC).", "Together these used 7.5 vCPU-minutes."]}}